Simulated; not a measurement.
{"formula": "AgTaO3", "space_group": "P4/mbm", "property": "quasiparticle band gap", "method": {"name": "G₀W₀ from r²SCAN with the DFT code's correction for the incomplete basis, without phonons or spin–orbit coupling, but for the values that name the coupling", "program": "The DFT code, with the basis correction from", "known_error": "In our tests on 29 compounds of Ag, G₀W₀ from r²SCAN with the basis correction and the self-energy's diagonal alone missed 16 measured band gaps by 0.2 eV on average (by 7% in the median) and by 0.4 at worst, and was too wide in 4 and too narrow in 12. It lay from 0.27 eV below to 0.70 eV above the 13 measured optical gaps, which excitons can lower, and differed from them by 9% in the median. Spin–orbit coupling was included in those tests."}, "notes": ["For the gap with spin–orbit coupling, each band edge is moved as the coupling moves it in r²SCAN.", "Excitons absorb light below this gap: by some tens of meV in a covalent semiconductor, by up to several tenths of an eV in an oxide, and by 1 to 4 eV where molecular ions or separate groups, such as NO₂⁻ or VO₄³⁻, hold them."], "structure": {"cell": {"a": 5.537, "c": 3.964}, "sites": [["Ag", "2c", 0, 0.5, 0.5], ["Ta", "2a", 0, 0, 0], ["O", "2b", 0, 0, 0.5], ["O", "4g", 0.2044, 0.7044, 0]], "relaxed_in": "r²SCAN", "starting_structure": "a calculated one from the Open Quantum Materials Database"}, "values": {"band_gap_eV": 3.61, "gap_type": "indirect", "valence_top_at": "A", "conduction_bottom_at": "M", "least_direct_gap_eV": 3.7, "least_direct_gap_at": "M", "numerical_error_eV": 0.25, "quasiparticle_weight_at_valence_top": 0.75, "quasiparticle_weight_at_conduction_bottom": 0.8, "gap_between_the_same_states_in_r²SCAN_eV": 2.28, "gap_between_the_same_states_with_bare_exchange_eV": 12.5, "band_gap_with_spin_orbit_eV": 3.53, "conduction_bottom_with_spin_orbit_at": "Γ", "least_direct_gap_with_spin_orbit_eV": 3.63}, "ground_state": {"method": "r²SCAN", "program": "dft", "energy_above_hull_meV_per_atom": 2, "band_gap_eV": 2.09, "band_gap_with_spin_orbit_eV": 2.02, "magnetic_order": "none"}, "notes_on_the_results": {"notes": ["In r²SCAN the valence-band top lies elsewhere, at M. G₀W₀ puts the band there 0.09 eV below its own top.", "On 64 k-points, with the screening and the empty bands cut off at 100 eV, G₀W₀'s gap is an unconverged 3.15 eV between the final edge states. Extrapolating the mesh, from 16 and 64 points, changes that by +0.02 eV. The DFT code's own correction for the incomplete basis, taken from two further runs on that finer mesh, one without it and one with it and with the program's own choice of bands and screening cutoff, changes it by +0.44 eV. The numerical error is about ±0.25 eV, mostly from the basis. The basis's share of that error isn't measured for this crystal, but is taken as 40% of the correction, and at least 0.25 eV.", "The compact d levels of Ag converge very slowly with the basis in GW, so where they form a band edge, the gap rests on the DFT code's correction for that basis, and may be off by a few tenths of an eV.", "As is usual, this G₀W₀ takes only the self-energy's diagonal, and linearises the quasiparticle equation. The weights Z are from the runs without the basis correction.", "The DFT code gives the quasiparticle levels and their correction for the basis, and our own scripts extrapolate them in k-points and interpolate them onto a denser mesh of k-points."]}, "run_times": {"this_property": ["G₀W₀@r²SCAN quasiparticle energies with their ground state, 2 runs (10 atoms, 326 bands, 100 eV screening cutoff): 21 s (16 k-points) and 71 s (64 k-points) on 4 vCPUs (Intel Xeon).", "r²SCAN single point with band energies (10 atoms, 72 k-points, bands at 9 k-points): 5 s on 4 vCPUs (Intel Xeon).", "G₀W₀@r²SCAN quasiparticle energies without the basis correction, with their ground state (10 atoms, 64 k-points, 326 bands, 100 eV screening cutoff): 1.8 min on 4 vCPUs (Intel Xeon).", "G₀W₀@r²SCAN quasiparticle energies with the basis correction, with their ground state (10 atoms, 64 k-points, 246 bands, 100 eV screening cutoff): 1.9 min on 4 vCPUs (Intel Xeon).", "r²SCAN+SOC single point with band energies (10 atoms, 72 k-points, with a search for the band edges over many further k-points): 8 s on 16 vCPUs (Intel Xeon).", "Together these used 24 vCPU-minutes."]}}